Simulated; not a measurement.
{"formula": "CaAu5Si2", "space_group": "Immm", "property": "relaxed structure and formation energy", "method": {"name": "r²SCAN", "program": "our DFT code", "known_error": "On alloys and other crystals with few anions or none in our tests, it missed measured formation enthalpies by 0.05 eV per atom and volumes by 1.5% on average. Its competing phases and elements may have used any of our builds. Put on one zero, their energies agreed within 0.13 meV per atom in nine of ten, but about one magnetic run in fifty ended in another state."}, "notes": ["A learned potential took the relaxation's first steps, and DFT finished it. No distortion of lower symmetry was looked for, except any that an order of spins or orbitals brings, so the crystal may be unstable against one.", "The values with spin–orbit coupling rest on a further run, with no atom moved. All the others leave it out. In our tests on six compounds, our DFT code and VASP differed by 0.01 eV per atom on average in the coupling's effect on the formation energy.", "The hull is built from a list of measured and predicted phases of these elements, in the same method. Most of those were relaxed by a learned potential and then loosely by DFT, which in a few left the potential's cell as it was.", "In our tests the cohesive energies of 22 transition metals missed by 0.4 eV per atom on average, and a compound carries its elements' errors in proportion.", "The states at the Fermi level are averaged over about 0.1 eV.", "A label such as Au1 counts that element's sites, in the structure's order.", "The formation energy is relative to fcc Ca, fcc Au and diamond Si.", "Our list of phases has no other structure of this formula, so none was compared."], "values": {"formation_energy_eV_per_atom": -0.325, "energy_above_hull_meV_per_atom": 38, "cohesive_energy_eV_per_atom": 3.89, "band_gap_eV": 0.0, "states_at_fermi_level_per_eV_per_atom": 0.29, "unenhanced_sommerfeld_coefficient_mJ_per_K2_per_mol_of_atoms": 0.67, "density_g_per_cm3": 11.79, "volume_Å3_per_atom": 19.03, "magnetic_order": "none", "formation_energy_with_spin_orbit_eV_per_atom": -0.341, "band_gap_with_spin_orbit_eV": 0.0, "states_at_fermi_level_with_spin_orbit_per_eV_per_atom": 0.29, "dimensions_of_bonding": 3, "is_polar": false, "nearest_neighbours_Å": {"Au–Si": 2.38, "Ca–Si": 3.32}, "neighbours": {"Ca": "4 Si at 3.32 Å and 14 Au (8 at 3.33, 2 at 3.57 and 4 at 3.85 Å)", "Au1": "2 Si at 2.47 Å (180° apart), 8 Au at 2.96 Å and 2 Ca at 3.57 Å", "Au2": "3 Si (1 at 2.38 and 2 at 2.77 Å), 6 Au at 2.89 to 3.07 Å and 3 Ca (2 at 3.33 and 1 at 3.85 Å)", "Si": "7 Au (2 at 2.38, 1 at 2.47 and 4 at 2.77 Å) and 2 Ca at 3.32 Å"}, "lowest_mixture_of_other_formulas": [{"formula": "CaAu4Si2", "space_group": "Cmmm", "share_of_atoms": 0.875, "formation_energy_eV_per_atom": -0.415, "structure_is_from": "Alexandria"}, {"formula": "Au", "share_of_atoms": 0.125}], "energy_above_that_mixture_meV_per_atom": 38}, "structure": {"cell": {"a": 4.257, "b": 7.138, "c": 10.019}, "sites": [["Ca", "2a", 0, 0, 0], ["Au", "2d", 0.5, 0, 0.5], ["Au", "8l", 0, 0.2039, 0.3556], ["Si", "4j", 0.5, 0, 0.2538]], "relaxed_in": "r²SCAN", "before_relaxation": {"source": "a calculated one from the Alexandria database", "space_group": "Immm", "cell": {"a": 4.262, "b": 7.196, "c": 10.193}, "sites": [["Ca", "2a", 0, 0, 0], ["Au", "2d", 0.5, 0, 0.5], ["Au", "8l", 0, 0.2063, 0.3566], ["Si", "4j", 0.5, 0, 0.2563]]}}, "notes_on_the_results": {"notes": ["The relaxed crystal is itself among the listed phases, one from Alexandria.", "No lower state came from starting with parallel spins."]}, "run_times": {"relaxation_and_ground_state": ["The learned potential PET-MAD, first guess at the structure, which DFT may not use (8 atoms): 9 s on 4 vCPUs (AMD EPYC).", "Our DFT code, r²SCAN single point, 5 runs (8 atoms): from 9 s (288 k-points, light settings) to 20 s (576 k-points) on 4 vCPUs (AMD EPYC), summing to 69 s.", "Our DFT code, r²SCAN relaxation, 2 runs (8 atoms): 6 s (288 k-points, 6 steps) and 12 s (576 k-points, 4 steps) on 16 vCPUs (AMD EPYC).", "Our DFT code, r²SCAN single point with band energies (8 atoms, 288 k-points, bands at 244 k-points): 11 s on 16 vCPUs (AMD EPYC).", "Our DFT code, r²SCAN single point with density of states (8 atoms, 135 k-points, 1,080-point k-mesh for the density of states): 22 s on 4 vCPUs (AMD EPYC).", "Our DFT code, r²SCAN+SOC single point with density of states (8 atoms, 135 k-points, 1,080-point k-mesh for the density of states): 33 s on 16 vCPUs (Intel Xeon).", "Together these used 23 vCPU-minutes."]}}